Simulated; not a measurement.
{"formula": "Si", "space_group": "Fd-3m", "property": "point defect", "of": {"defect": "interstitial Co"}, "method": {"name": "r²SCAN supercell at one k-point, searched from several starting structures in PBEsol, corrected for its size, and set against HSE06's band edges, with the energies of the states that are stable or nearly so from a larger supercell of 128 atoms", "program": "VASP 6.6.1, with our DFT code for the band edges and the permittivity, and pydefect 0.10.1 for the correction", "known_error": "Twenty-nine levels of Ti to Cu, nearly all in tetrahedral semiconductors, were 0.2 eV from measured ones on average, but both in gaps of over 3.5 eV were 0.8 too high; formation energies were 0.5 eV off for Schottky and Frenkel pairs, nearly all in halides, and a like calculation of neutral oxygen vacancies was 0.8 eV off; those tests had no larger supercell."}, "notes": ["Where Co has a partly filled d or f shell, its levels are less sure, since r²SCAN misplaces such a shell.", "Only the nearest neighbours are listed, so longer bonds may be left out."], "caution": "Some of these results are doubtful; see the notes after them.", "structure": {"origin_choice": 2, "cell": {"a": 5.444}, "sites": [["Si", "8a", 0.125, 0.125, 0.125]], "relaxed_in": "r²SCAN", "starting_structure": "a measured one from the Crystallography Open Database"}, "values": {"host_band_gap_eV": 1.15, "stable_charges": [1, 0], "transition_levels": [{"charges": "+1/0", "above_valence_band_eV": 0.8, "below_conduction_band_eV": 0.35}], "formation_energy_with_fermi_level_at_valence_band_top_eV": {"+1": 1.91, "0": 2.7, "-1": 3.87}, "formation_energy_with_fermi_level_in_mid_gap_eV": 2.48, "growth_for_these_energies": {"favours_the_defect": "most", "chemical_potentials_from_elements_at_0_K_eV": {"Co": -1.2}, "in_equilibrium_with": ["solid CoSi₂ from the Materials Project"]}, "unpaired_electrons": {"+1": 2, "0": 1}, "capture_of_a_carrier": {"charge_before": 0, "captures": "hole", "zero_phonon_line_eV": 0.8, "relaxation_energy_eV": 0.06, "mean_phonon_energy_meV": null, "huang_rhys_factor": null, "classical_barrier_to_nonradiative_capture_eV": null, "emission_peak_if_radiative_eV": 0.74, "emission_width_at_300_K_eV": 0.13}}, "measured": ["Measured on Si (Fd-3m): defect level above the valence band 0.31 eV (for Co, donor, assigned to interstitial Co, site assignment unconfirmed)."], "ground_state": {"method": "r²SCAN", "program": "our DFT code", "energy_above_hull_meV_per_atom": 0, "magnetic_order": "none"}, "notes_on_the_results": {"notes": ["Charges from +3 to −1 were calculated, in a supercell of 54 atoms whose images lie 11.5 Å apart. There, at one mean-value k-point, away from Γ, VASP relaxed 19 defect structures with PBEsol, and then, with r²SCAN, the best at each charge that the defect held. A relaxation stops, often at its first step in the second functional, once it is predicted to gain under 4 meV more in the first or 8 meV in the second, and that gain is counted. One that runs out of steps may have up to 50 meV left. The size correction (after Kumagai and Oba) uses a static permittivity of 11.7.", "Aligned by the mean electrostatic potential, HSE06's valence-band top lies 0.27 eV below r²SCAN's, and its conduction-band bottom 0.09 eV above r²SCAN's, whose gap is 0.79 eV with the supercell's settings. Unless it is said below, a deep level stays put while those edges move, so its depth changes by that edge's shift.", "With r²SCAN, VASP also relaxed the states that are stable or nearly so in a larger supercell, of 128 atoms whose images lie 15.4 Å apart, and corrected them likewise. That changed their energies by −0.02 eV at +1, +0.01 eV at 0 and 0.00 eV at −1. The results include those changes, while the structures, the relaxation that follows a capture and any other state's energy are the first cell's. Counting from the valence-band top, the first cell alone gave (+1/0) at 0.77 eV.", "No negative state was found to be stable in the gap (though the crossing (0/−1) lies only 0.02 eV inside the conduction band).", "At a charge of +1, with two unpaired electrons and 89% of the atoms' spin on one Co, it has 10 Si at 2.40 to 2.76 Å. At a charge of 0, with one unpaired electron and 91% of the atoms' spin on one Co, it has 10 Si at 2.37 to 2.73 Å.", "From its element at 0 K, whatever else that would form, it costs 1.20 eV less.", "At a charge of 0 the defect can capture a hole from the valence-band top, which frees 0.80 eV. The atoms then move, by 1.0 amu^½ Å in mass-weighted distance, and give 0.06 eV to phonons, so the emission peaks at 0.74 eV. They relax too little within the cell for the phonons' energy to be told from noise, but by a classical estimate the band is 0.13 eV wide at half its height at 300 K. As it came, that energy is 43 meV, for a Huang–Rhys factor of 1.4, which is only for information. The two states' parabolas cross 2.3 eV up, which is the classical barrier to capture without light. Any error in HSE06's gap passes into these energies. This isn't the light of a transition within Co's own d or f shells, which wasn't calculated. With so little relaxation the barrier can't be told from noise either. In our tests in GaN, this method's emission peaks were 0.15 to 0.9 eV too low.", "The remaining notes are on the crystal's structure and ground state.", "At its size, the gap in r²SCAN is typically 20 to 40% too narrow, by our tests, and can be under half the real one."]}, "run_times": {"this_property": ["Our DFT code, r²SCAN single point (2 atoms, 6×6×6 k-mesh): 5 s on 4 vCPUs (Intel Xeon).", "Our DFT code, HSE06 single point with band energies (2 atoms, 7×7×7 k-mesh, bands at 3 k-points): 4 s on 16 vCPUs (Intel Xeon).", "Our DFT code, r²SCAN single point with band energies (2 atoms, 432 k-points, bands at 4 k-points): 5 s on 4 vCPUs (Intel Xeon).", "Our DFT code, r²SCAN DFPT Γ-point phonons, permittivity and Born charges with their ground state (2 atoms, 7×7×7 k-mesh, 12×12×12 k-mesh for the density and further k-points of its own for the field's response): 14 s on 4 vCPUs (Intel Xeon).", "pydefect, finite-size charge corrections, 26 runs: 2 to 3 s each on 4 vCPUs, summing to 56 s.", "Its runs, timed or not, include those on the perfect crystal, and any on an element, but not those behind its hull of competing phases."]}}